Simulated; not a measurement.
{"formula": "ErSi2", "space_group": "P6/mmm", "property": "relaxed structure and ground state", "method": {"name": "r²SCANh", "program": "our DFT code", "in_general": "The crystal is relaxed with density functional theory in our DFT code, a plane-wave PAW code, using r²SCANh, a hybrid of r²SCAN with a tenth of exact exchange, with spin. DFT starts from a learned potential's guess (PET-MAD or PET-OMat) where that lies near the starting structure, and from the starting structure too where the guess goes far. A few collinear magnetic orders are tried wherever a moment survives, and the relaxation keeps the starting symmetry unless such an order lowers it. All this is at 0 K, for perfectly ordered crystals, without zero-point energy, spin–orbit coupling, a Hubbard U or long-range dispersion forces. Here r²SCAN relaxes each crystal first and searches its magnetic orders. r²SCANh then relaxes it again on a coarser k-mesh, and its energy is corrected to the usual mesh by the change that r²SCAN shows between the two. That leaves an error of about 2 meV per atom in an insulator, and up to 20 in a metal. Where both functionals give a crystal no moments and a gap of over 0.15 eV, and r²SCAN shows that the coarser mesh displaces its structure, that is corrected in the same way.", "caveats": ["Holding 4f in the core can leave false steps in formation energy against La and Lu, which keep it in the valence. We haven't measured them in r²SCANh. A frozen 4f shell overstates the lanthanides' contraction. In our r²SCAN tests against measured cells, insulators' volumes were typically 2% too large with Pr or Nd and 1 to 2% too small with Dy to Tm, against 0.5% too large with Y, La or Lu.", "The real crystal lacks some of its Si. This is the ideal structure, with none missing.", "Our PAW files hold the 4f electrons of Er in the core, as those of a trivalent ion, so its 4f moments and levels are left out unless a method treats that shell by name."]}, "notes": ["Er is calculated as trivalent, with its 4f electrons held in the core, so their moment and levels are left out. Its PAW file is pslibrary's, regenerated by Quantum ESPRESSO 7.5's atomic code with an added f projector that was set by agreement with VASP.", "Holding 4f in the core can leave false steps in formation energy against La and Lu, which keep it in the valence. We haven't measured them in r²SCANh. A frozen 4f shell overstates the lanthanides' contraction. In our r²SCAN tests against measured cells, insulators' volumes were typically 2% too large with Pr or Nd and 1 to 2% too small with Dy to Tm, against 0.5% too large with Y, La or Lu.", "r²SCANh began from r²SCAN's result, and ran on a coarser k-mesh. Its energy is corrected to the usual mesh by the change that r²SCAN shows between the two, which in a metal leaves it uncertain by 5 to 20 meV per atom."], "values": {"volume_Å3_per_atom": 18.41, "density_g_per_cm3": 6.72, "band_gap_eV": 0.0, "magnetic_order_without_4f_moments": "none"}, "structure": {"cell": {"a": 4.034, "c": 3.917}, "sites": [["Er", "1a", 0, 0, 0], ["Si", "2d", "1/3", "2/3", 0.5]], "relaxed_in": "r²SCANh", "starting_structure": "a calculated one from the Materials Project", "before_relaxation": {"space_group": "P6/mmm", "cell": {"a": 4.07, "c": 3.862}, "sites": [["Er", "1a", 0, 0, 0], ["Si", "2d", "1/3", "2/3", 0.5]]}}, "notes_on_the_results": {"notes": ["Relaxed ErSi₂: space group P6/mmm, 3 atoms in the primitive cell, 18.41 Å³ per atom, 6.72 g/cm³", "Neighbours: Er has 12 Si at 3.04 Å. Si has 3 Si at 2.33 Å and 6 Er at 3.04 Å. The shortest Er–Er distance is 3.92 Å.", "Formation energy: −0.518 eV per atom, from hcp Er (space group P6_3/mmc) and Si (space group Fd-3m).", "Magnetism: no moments. Er's 4f moment is left out, since its 4f electrons are held in the core. No lower state with moments came from a search in r²SCAN.", "r²SCAN had relaxed the crystal to 18.49 Å³ per atom.", "Band gap (r²SCANh): none, so it is a metal."]}, "run_times": {"this_calculation": ["The learned potential PET-OMat, first guess at the structure, which DFT may not use (3 atoms): 8 s on 4 vCPUs (AMD EPYC).", "Our DFT code, r²SCAN single point, 13 runs: from 4 s (3 atoms, 6×6×6 k-mesh, spin-polarised) to 26 s (3 atoms, 17×17×17 k-mesh) on 4 vCPUs, summing to 2.0 min.", "Our DFT code, r²SCAN relaxation, 2 runs (3 atoms, 6 steps): 7 s (810 k-points) and 18 s (4,352 k-points) on 4 vCPUs (Intel Xeon).", "Our DFT code, r²SCANh relaxation (3 atoms, 8×8×8 k-mesh, 6 steps): 73 s on 16 vCPUs (AMD EPYC).", "Together these used 30 vCPU-minutes."]}}